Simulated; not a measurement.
{"formula": "CoPt2Zn", "space_group": "Cmmm", "property": "magnetocrystalline anisotropy and orbital moments", "method": {"name": "r²SCAN with spin–orbit coupling, in the projected form, by second variation, summed by tetrahedra", "program": "dft", "known_error": "On 20 ferromagnetic metals in our tests, given their measured structures and orders, it had the measured easy direction for 16 and the anisotropy constant within a factor of two for 10, but another order can reverse its sign. r²SCAN has no unique form for spins that can tilt. On 60 random magnets with small cells, in the DFT code but with smearing, older PAW data and coarser k-meshes, the spin–orbit part in its multicollinear form, which we trust less, differed from the projected form's by a median of 21%, and had the other sign for 6. In the projected form, second variation came within 10% of self-consistent runs for 56 of the 58 of those that had both."}, "notes": ["With so heavy an element, second variation can be a third off a self-consistent result.", "The anisotropy is for 0 K, and includes the dipolar energy. We haven't tested the orbital moments against measurements.", "The remaining notes are on the crystal's structure and ground state.", "r²SCAN puts the magnetic metals Cr, Fe and Co too low in energy beside many of their compounds, so one that has been made can seem unstable, most of all where that element is among its competing phases.", "r²SCAN can give a metal moments that are too large, or that the real one lacks, and can choose the wrong order."], "values": {"anisotropy_constant_MJ_per_m3": 1.64, "anisotropy_energy_meV_per_magnetic_atom": 0.56, "easy_axis": "c", "hard_axis": "a", "direction_is_clear_of_the_k_point_error": true, "orbital_moments_μB": {"spins along c": {"Co": 0.045}, "spins along b": {"Co": 0.107}}}, "structure": {"cell": {"a": 5.588, "b": 7.115, "c": 2.78}, "sites": [["Co", "2a", 0, 0, 0], ["Pt", "4f", 0.25, 0.25, 0.5], ["Zn", "2b", 0.5, 0, 0]], "relaxed_in": "r²SCAN", "starting_structure": "a calculated one from the Alexandria database"}, "ground_state": {"method": "r²SCAN", "program": "dft", "energy_above_hull_meV_per_atom": 24, "magnetic_order": "antiferromagnetic"}, "notes_on_the_results": {"notes": ["In the calculated order, spins are parallel out to 2.78 Å, and opposed in all of the Co–Co pairs at 4.52 Å and in all at 5.31 Å. The real crystal's pattern can be another.", "Spin–orbit coupling is added to the collinear state by second variation. In r²SCAN the spin moments within atomic spheres are Co ±2.19 μB.", "The easiest direction is c. Spins along b cost 0.56 meV per magnetic atom more, and along a, the hardest, 1.43. The barrier between the first two is K = 1.64 MJ/m³, to within about 0.33 from the k-points and how they are summed.", "In meV per magnetic atom, the energy along b less that along c is made of +0.49 from spin–orbit coupling in second variation with smearing, +0.03 from removing the smearing and +0.04 from the dipolar fields between the atoms (without a sample's shape). Half the change in each element's spin–orbit energy is Co −0.54, Pt +0.96, Zn −0.01. That splits what two elements cause together equally between them, and would add up to the first part if second order were exact.", "Orbital moments are means over a site's atoms, projected on orthogonalised (Löwdin) atomic orbitals, in second variation, and positive where parallel to the atom's spin.", "The dipolar part is summed over the spin density of the run without spin–orbit coupling. It leaves out each atom's field on itself, taking an atom to be all the points that lie nearest to it.", "In its projected form, r²SCAN sees the spin density only along the direction that is being tested, so a tilt of the spins away from that direction has no exchange field.", "The finest k-mesh has 11,232 points. The directions' energies are summed on it by tetrahedra, which have no smearing but converge more slowly with the k-mesh. The density, the spin and orbital moments and the elements' shares have a Gaussian smearing of 0.1 eV. The PAW data and the cutoff, of 627 eV, are the defaults of the DFT code."]}, "run_times": {"this_property": ["r²SCAN single point (8 atoms, 416 k-points, spin-polarised): 36 s on 4 vCPUs (Intel Xeon).", "NumPy and SciPy, dipolar sum over the spin density: 5 s on 4 vCPUs (Intel Xeon).", "r²SCAN single point with force-theorem magnetic anisotropy, continued from the converged state, 2 runs (8 atoms, 416 k-points, spin-polarised): 5.4 min (3,328-point k-mesh for the non-self-consistent bands) and 13 min (11,232-point k-mesh for the non-self-consistent bands) on 4 vCPUs (Intel Xeon).", "Together these used 78 vCPU-minutes."]}}